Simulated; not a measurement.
{"formula": "TaPtCu4", "space_group": "F-43m", "property": "relaxed structure and formation energy", "method": {"name": "r²SCAN", "program": "dft", "known_error": "On alloys and other crystals with few anions or none in our tests, it missed measured formation enthalpies by 0.05 eV per atom and volumes by 1.5% on average. Its competing phases and elements may have used any of our builds. Put on one zero, their energies agreed within 0.13 meV per atom in nine of ten, but about one magnetic run in fifty ended in another state."}, "notes": ["A learned potential took the relaxation's first steps, and DFT finished it. No distortion of lower symmetry was looked for, except any that an order of spins or orbitals brings, so the crystal may be unstable against one.", "The values with spin–orbit coupling rest on a further run, with no atom moved. All the others leave it out.", "The hull is built from a list of measured and predicted phases of these elements, in the same method. Most of those were relaxed by a learned potential and then loosely by DFT, which in a few left the potential's cell as it was.", "In our tests the cohesive energies of 22 transition metals missed by 0.4 eV per atom on average, and a compound carries its elements' errors in proportion.", "The states at the Fermi level are averaged over about 0.1 eV.", "The formation energy is relative to bcc Ta, fcc Pt and fcc Cu.", "Our list of phases has no other structure of this formula, so none was compared."], "values": {"formation_energy_eV_per_atom": -0.201, "energy_above_hull_meV_per_atom": 32, "cohesive_energy_eV_per_atom": 5.07, "band_gap_eV": 0.0, "states_at_fermi_level_per_eV_per_atom": 0.57, "unenhanced_sommerfeld_coefficient_mJ_per_K2_per_mol_of_atoms": 1.35, "density_g_per_cm3": 13.67, "volume_Å3_per_atom": 12.76, "magnetic_order": "none", "formation_energy_with_spin_orbit_eV_per_atom": -0.198, "band_gap_with_spin_orbit_eV": 0.0, "states_at_fermi_level_with_spin_orbit_per_eV_per_atom": 0.57, "dimensions_of_bonding": 3, "is_polar": false, "nearest_neighbours_Å": {"Cu–Cu": 2.38, "Pt–Cu": 2.79, "Ta–Cu": 2.79}, "neighbours": {"Ta": "12 Cu at 2.79 Å and 4 Pt at 2.92 Å", "Pt": "12 Cu at 2.79 Å and 4 Ta at 2.92 Å", "Cu": "6 Cu at 2.38 Å, 3 Pt at 2.79 Å and 3 Ta at 2.79 Å [icosahedron]"}, "lowest_mixture_of_other_formulas": [{"formula": "Cu", "share_of_atoms": 0.6}, {"formula": "TaPt2Cu", "space_group": "Pmmn", "share_of_atoms": 0.267, "formation_energy_eV_per_atom": -0.642, "structure_is_from": "OQMD"}, {"formula": "Ta3Pt", "space_group": "Pm-3n", "share_of_atoms": 0.133, "formation_energy_eV_per_atom": -0.46, "structure_is_by_analogy": true}], "energy_above_that_mixture_meV_per_atom": 32}, "structure": {"cell": {"a": 6.74}, "sites": [["Ta", "4a", 0, 0, 0], ["Pt", "4c", 0.25, 0.25, 0.25], ["Cu", "16e", 0.6249, 0.6249, 0.6249]], "relaxed_in": "r²SCAN", "before_relaxation": {"source": "a calculated one from the Alexandria database", "space_group": "F-43m", "cell": {"a": 6.813}, "sites": [["Ta", "4a", 0, 0, 0], ["Pt", "4c", 0.25, 0.25, 0.25], ["Cu", "16e", 0.625, 0.625, 0.625]]}}, "notes_on_the_results": {"notes": ["No lower state came from starting with parallel or opposed spins."]}, "run_times": {"relaxation_and_ground_state": ["The learned potential PET-MAD, first guess at the structure, which DFT may not use (6 atoms): 18 s on 4 vCPUs (AMD EPYC).", "r²SCAN single point, 9 runs: from 7 s (6 atoms, 432 k-points, light settings) to 36 s (12 atoms, 256 k-points, spin-polarised, light settings) on 4 vCPUs (Intel Xeon), summing to 2.2 min.", "r²SCAN relaxation (6 atoms, 8×8×8 k-mesh, 4 steps): 11 s on 4 vCPUs (Intel Xeon).", "r²SCAN single point with band energies (6 atoms, 8×8×8 k-mesh, bands at 108 k-points): 15 s on 4 vCPUs (Intel Xeon).", "r²SCAN single point with density of states (6 atoms, 6×6×6 k-mesh, 12×12×12 k-mesh for the density of states): 14 s on 4 vCPUs (Intel Xeon).", "r²SCAN+SOC single point with density of states (6 atoms, 6×6×6 k-mesh, 12×12×12 k-mesh for the density of states): 15 s on 16 vCPUs (Intel Xeon).", "Together these used 17 vCPU-minutes."]}}